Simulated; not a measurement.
{"formula": "MgZnS2", "space_group": "R3m", "property": "electric field gradients and quadrupole couplings", "method": {"name": "r²SCAN", "program": "dft", "known_error": "In our tests on 74 crystals, 83 quadrupole couplings of various elements lay typically 10% from the measured ones, and within 25% four times in five, though small ones can be far off."}, "notes": ["The gradients are for atoms at rest. Vzz is the tensor's principal value of largest size. A coupling is the size of eQVzz/h, for the isotope's tabulated quadrupole moment Q (Stone, IAEA, INDC(NDS)-0833, 2021). A site's number counts its element's sites in the structure's order.", "The remaining notes are on the crystal's structure and ground state.", "The gap in r²SCAN is typically 20 to 30% too narrow, by our tests."], "structure": {"cell": {"a": 3.904, "c": 19.182}, "sites": [["Mg", "3a", 0, 0, 0], ["Zn", "3a", 0, 0, 0.4997], ["S", "3a", 0, 0, 0.378], ["S", "3a", 0, 0, 0.8721]], "relaxed_in": "r²SCAN", "starting_structure": "a calculated one from the Alexandria database"}, "values": {"sites": {"Mg": {"Vzz_1e21_V_per_m2": 0.072, "asymmetry": 0.0, "isotope": "25Mg", "quadrupole_coupling_size_MHz": 0.347, "highest_NQR_line_MHz": 0.104}, "Zn": {"Vzz_1e21_V_per_m2": -0.52, "asymmetry": 0.0, "Vzz_axis": "along c (towards a neighbouring S)", "isotope": "67Zn", "quadrupole_coupling_size_MHz": 1.54, "highest_NQR_line_MHz": 0.462}, "S1": {"Vzz_1e21_V_per_m2": 4.4, "asymmetry": 0.0, "isotope": "33S", "quadrupole_coupling_size_MHz": 7.39, "highest_NQR_line_MHz": 3.69}, "S2": {"Vzz_1e21_V_per_m2": -4.47, "asymmetry": 0.0, "isotope": "33S", "quadrupole_coupling_size_MHz": 7.51, "highest_NQR_line_MHz": 3.75}}}, "ground_state": {"method": "r²SCAN", "program": "dft", "energy_above_hull_meV_per_atom": 34, "magnetic_order": "none"}, "run_times": {"this_property": ["r²SCAN single point with electric field gradients (4 atoms, 500 k-points): 6 s on 4 vCPUs (AMD EPYC)."]}}